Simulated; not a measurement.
{"formula": "CaNi4B", "space_group": "P6/mmm", "property": "shifts of the vibrations at Γ with pressure", "method": {"name": "harmonic modes at Γ, from force constants by perturbation theory in r²SCAN, in cells with 2% less and more volume, with the shape and atoms relaxed", "program": "The DFT code, with our own scripts for the modes and their slopes", "known_error": "In our only test on a metal, Sb, the slope was nearly twice the measured one, while in 14 insulators without moments, half of 62 measured slopes, all under 10 cm⁻¹ per GPa, were met within 0.4."}, "notes": ["A Grüneisen parameter is −d ln ν/d ln V, and a slope is that times the frequency over the bulk modulus, both at zero pressure and 0 K.", "In our tests, two codes' Grüneisen parameters differed by up to 0.15 for lines above 170 cm⁻¹, and mostly by up to 0.4 for those from 90 to 150, and none under 90 was compared. For a line near 90 cm⁻¹ that pressure softens fast, they were −5.9 and −4.4.", "In our tests on 20 non-magnetic metals in r²SCAN, 1.5 times the k-points along each axis changed the highest line's Grüneisen parameter by 3% or less in 18, and by 10 and 14% in the other two.", "The k-points can move a metal's low modes far: in our tests a denser mesh raised one by half in one metal, and made a large imaginary one real in another."], "caution": "Some of these results are doubtful; see the notes after them.", "values": {"highest_mode_slope_cm-1_per_GPa": 5.7, "highest_mode_gruneisen_parameter": 1.32, "least_gruneisen_parameter_of_modes_from_50_cm-1": 0.1, "modes": [{"frequency_cm-1": 69, "symmetry": "E2g", "allowed_in": "Raman", "gruneisen_parameter": 0.8, "slope_cm-1_per_GPa": 0.4, "kinetic_energy_and_motion": "Ni 99%"}, {"frequency_cm-1": 123, "symmetry": "E1u", "allowed_in": "infrared", "gruneisen_parameter": 1.9, "slope_cm-1_per_GPa": 1.6, "kinetic_energy_and_motion": "Ni 75%, Ca 24%"}, {"frequency_cm-1": 142, "symmetry": "A2u", "allowed_in": "infrared", "gruneisen_parameter": 1.6, "slope_cm-1_per_GPa": 1.5, "kinetic_energy_and_motion": "Ca 85%"}, {"frequency_cm-1": 144, "symmetry": "E1g", "allowed_in": "Raman", "gruneisen_parameter": 1.1, "slope_cm-1_per_GPa": 1.1, "kinetic_energy_and_motion": "Ni 100%"}, {"frequency_cm-1": 169, "symmetry": "B1u", "allowed_in": "neither Raman nor infrared", "gruneisen_parameter": 0.1, "slope_cm-1_per_GPa": 0.1, "kinetic_energy_and_motion": "Ni 100%"}, {"frequency_cm-1": 178, "symmetry": "B2g", "allowed_in": "neither Raman nor infrared", "gruneisen_parameter": 0.13, "slope_cm-1_per_GPa": 0.1, "kinetic_energy_and_motion": "Ni 100%"}, {"frequency_cm-1": 191, "symmetry": "E2g", "allowed_in": "Raman", "gruneisen_parameter": 1.69, "slope_cm-1_per_GPa": 2.2, "kinetic_energy_and_motion": "Ni 96%"}, {"frequency_cm-1": 197, "symmetry": "E1u", "allowed_in": "infrared", "gruneisen_parameter": 1.9, "slope_cm-1_per_GPa": 2.5, "kinetic_energy_and_motion": "Ni 65%, Ca 32%"}, {"frequency_cm-1": 202, "symmetry": "B1g", "allowed_in": "neither Raman nor infrared", "gruneisen_parameter": 2.14, "slope_cm-1_per_GPa": 2.9, "kinetic_energy_and_motion": "Ni 97%"}, {"frequency_cm-1": 211, "symmetry": "E2u", "allowed_in": "neither Raman nor infrared", "gruneisen_parameter": 1.6, "slope_cm-1_per_GPa": 2.3, "kinetic_energy_and_motion": "Ni 100%"}, {"frequency_cm-1": 215, "symmetry": "E1u", "allowed_in": "infrared", "gruneisen_parameter": 2.1, "slope_cm-1_per_GPa": 3.0, "kinetic_energy_and_motion": "Ca 66%, Ni 34%"}, {"frequency_cm-1": 232, "symmetry": "E1g", "allowed_in": "Raman", "gruneisen_parameter": 2.11, "slope_cm-1_per_GPa": 3.3, "kinetic_energy_and_motion": "Ni 100%"}, {"frequency_cm-1": 234, "symmetry": "A1g", "allowed_in": "Raman", "gruneisen_parameter": 1.47, "slope_cm-1_per_GPa": 2.3, "kinetic_energy_and_motion": "Ni 100%"}, {"frequency_cm-1": 238, "symmetry": "A2u", "allowed_in": "infrared", "gruneisen_parameter": 0.89, "slope_cm-1_per_GPa": 1.4, "kinetic_energy_and_motion": "Ca 97%"}, {"frequency_cm-1": 257, "symmetry": "E1u", "allowed_in": "infrared", "gruneisen_parameter": 1.49, "slope_cm-1_per_GPa": 2.6, "kinetic_energy_and_motion": "Ca 62%, Ni 36%"}, {"frequency_cm-1": 265, "symmetry": "B1g", "allowed_in": "neither Raman nor infrared", "gruneisen_parameter": 2.79, "slope_cm-1_per_GPa": 5.0, "kinetic_energy_and_motion": "Ni 94%"}, {"frequency_cm-1": 267, "symmetry": "A2u", "allowed_in": "infrared", "gruneisen_parameter": 2.44, "slope_cm-1_per_GPa": 4.4, "kinetic_energy_and_motion": "Ni 95%"}, {"frequency_cm-1": 316, "symmetry": "B2u", "allowed_in": "neither Raman nor infrared", "gruneisen_parameter": 2.08, "slope_cm-1_per_GPa": 4.4, "kinetic_energy_and_motion": "Ni 100%"}, {"frequency_cm-1": 488, "symmetry": "E1u", "allowed_in": "infrared", "gruneisen_parameter": 1.09, "slope_cm-1_per_GPa": 3.6, "kinetic_energy_and_motion": "B 91%; stretches Ni–B"}, {"frequency_cm-1": 542, "symmetry": "E2g", "allowed_in": "Raman", "gruneisen_parameter": 0.94, "slope_cm-1_per_GPa": 3.4, "kinetic_energy_and_motion": "B 94%; stretches Ni–B"}, {"frequency_cm-1": 626, "symmetry": "B1g", "allowed_in": "neither Raman nor infrared", "gruneisen_parameter": 1.39, "slope_cm-1_per_GPa": 5.8, "kinetic_energy_and_motion": "B 91%; stretches Ni–B"}, {"frequency_cm-1": 640, "symmetry": "A2u", "allowed_in": "infrared", "gruneisen_parameter": 1.32, "slope_cm-1_per_GPa": 5.7, "kinetic_energy_and_motion": "B 94%; stretches Ni–B"}], "bulk_modulus_GPa": 149, "percent_change_of_axes_for_1_percent_of_volume": {"a": 0.38, "c": 0.24}}, "structure": {"cell": {"a": 4.995, "c": 6.776}, "sites": [["Ca", "1a", 0, 0, 0], ["Ca", "1b", 0, 0, 0.5], ["Ni", "2c", "1/3", "2/3", 0], ["Ni", "6i", 0.5, 0, 0.2946], ["B", "2d", "1/3", "2/3", 0.5]], "relaxed_in": "r²SCAN", "starting_structure": "a measured one from the Crystallography Open Database"}, "ground_state": {"method": "r²SCAN", "program": "dft", "energy_above_hull_meV_per_atom": 0, "magnetic_order": "none"}, "notes_on_the_results": {"notes": ["If it's really a metal, free electrons largely hide the infrared lines.", "A separate calculation of its harmonic spectrum, by frozen waves, found no imaginary mode at its own wavevectors."]}, "run_times": {"this_property": ["r²SCAN relaxation in a fixed cell, 5 runs (12 atoms, 800 k-points): from 9 s (1 step) to 17 s (3 steps) on 16 vCPUs (AMD EPYC), summing to 62 s.", "r²SCAN DFPT Γ-point phonons with their ground state, 3 runs (12 atoms, 800 k-points): 42 to 46 min each on 16 vCPUs (AMD EPYC), summing to 2.2 h.", "Together these used 35 vCPU-hours."]}}